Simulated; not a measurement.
{"formula": "NaYbSiO4", "space_group": "Pnma", "property": "a calculation that gave no result", "of": {"calculation": "harmonic phonons", "settings": {"functional": "r2SCAN", "listed": true}}, "method": {"name": "harmonic phonons, for the crystal as relaxed in r²SCAN", "program": "dft"}, "notes": ["The remaining notes are on the crystal's structure and ground state.", "r²SCAN binds trivalent Yb too weakly, by about 0.6 eV for each Yb atom beyond its usual error, and divalent YbCl₂ by 0.4, in our tests against measurement. It also puts Yb's filled 4f levels too high, which narrows the gap of a compound of divalent Yb or closes it.", "Beside the open 4f shell of trivalent Ce, Eu or Yb, the gap in r²SCAN usually opens at the 4f levels, and was 4 to 8 times too narrow in our tests on five oxides.", "With spin–orbit coupling a gap in r²SCAN is usually too narrow, so it needn't be nearer the real one than the gap without.", "r²SCAN can choose the wrong magnetic order, or give one to a crystal that really has none."], "caution": "The crystal's structure or ground state is in some doubt; see the notes after the results.", "structure": {"cell": {"a": 11.03, "b": 6.342, "c": 5.085}, "sites": [["Na", "4a", 0, 0, 0], ["Yb", "4c", 0.2206, 0.25, 0.4992], ["Si", "4c", 0.4006, 0.25, 0.9401], ["O", "4c", 0.0395, 0.25, 0.6655], ["O", "4c", 0.3877, 0.25, 0.2554], ["O", "8d", 0.1714, 0.5501, 0.2984]], "relaxed_in": "r²SCAN", "starting_structure": "a calculated one from the Materials Project"}, "ground_state": {"method": "r²SCAN", "program": "dft", "energy_above_hull_meV_per_atom": 0, "magnetic_order": "ferromagnetic", "kind_of_order_is_decided_in_this_method": false}, "notes_on_the_results": {"notes": ["It was stopped before it finished.", "The remaining notes are on the crystal's structure and ground state.", "Learned potentials relaxed some other structures of this formula and put them higher, and DFT didn't calculate them, so one may still be lower.", "The magnetic order is undecided, since the lowest states are too close to rank with confidence.", "The gap depends on the order: in r²SCAN and on the same k-points, another state, with opposed spins and no net moment, has a gap that is 0.15 eV wider."]}, "run_times": {"this_calculation": ["r²SCAN single point, with its SCF unconverged, 214 runs (spin-polarised): from 9.6 min (28 atoms, 192 k-points) to 3.0 h (56 atoms, 96 k-points) on 16 vCPUs (AMD EPYC), summing to 271 h.", "r²SCAN single point (28 atoms, 192 k-points, spin-polarised): 2.6 min on 16 vCPUs (AMD EPYC).", "r²SCAN single point, 15 runs (28 atoms, 192 k-points, spin-polarised): 21 to 40 min each on 32 vCPUs (AMD EPYC), summing to 7.7 h.", "PBEsol+U single point, 2 runs (28 atoms, 24 k-points, spin-polarised): 58 to 89 s each on 4 vCPUs (AMD EPYC).", "PBEsol+U search for the lowest filling of the orbitals (28 atoms, 8 k-points, spin-polarised, light settings): 15 min on 4 vCPUs (AMD EPYC).", "Together these used 4593 vCPU-hours."]}}